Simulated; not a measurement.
{"step": "IrCl(CO)* → IrCl* + CO*", "face": "IrAl(110)", "about": "Part of a network of reactions for the thermal atomic layer deposition of IrAl on itself. The slab was cut from the crystal at rev-vdW-DF2's lattice (a = 3.006 Å), and is 6.5 Å thick, with its lowest 50% of atoms held and Al and Ir outermost. In rev-vdW-DF2 it had the lowest surface energy, by only 1 to 3%, of 8 endings of 5 low-index faces that aren't polar, each in its smallest cell, at chemical potentials midway between those of the film's equilibria with its two neighbouring solids. In rev-vdW-DF2's tests of this slab with Cl, CO and an adatom, a finer k-mesh than the energies' moved an energy of adsorption by up to 0.04 eV (2.2%), a wider cell (where the site was the same) by 0.02 eV (1.0%), and more held layers by 0.08 eV (4.1%), where the percentages are of those energies' mean size.", "method": "Plane-wave PAW DFT in our DFT code. rev-vdW-DF2 made the structures and vibrations, from starts that learned potentials proposed, and r²SCAN+rVV10, optB88-vdW and RPBE are single points on those structures. optB88-vdW is close kin to rev-vdW-DF2, so their agreement shows little, and RPBE has no dispersion, so it binds large fragments too weakly. A star marks what is adsorbed. Each fragment is alone in its cell on a clean face, where a film that grows is crowded and rough. Energies are electronic, with no zero-point energy unless they say so. The slab is Al32Ir32, with its lowest 32 atoms held, in a cell of 1.02 nm² by 22.5 Å, with a dipole correction. Its k-mesh is 2×2 shifted for structures and 3×3 for energies, which are extrapolated from a Gaussian smearing of 0.2 eV. Each energy had a search for lower electronic states. rev-vdW-DF2's also tested for a magnet, and the other methods have spin only where it found one. Wavenumbers are with the slab held still, so by the reduced mass the stretch of a bond to one of its atoms is too low, by up to about half where that atom is much the lighter. Reactants and products are each at their lowest found, and apart, from runs that aren't among those timed here. Atoms count as bonded within 1.22 times the sum of their covalent radii plus 0.1 Å, and hollows of different stacking aren't told apart.", "search": "The learned potential PET-MAD began 18 scans and 40 guesses with the bonds half made, and refined the lowest, which it also tried at 24 other places. Another learned potential climbed from 32 copies of the lowest tops. DFT tried 2 of the lowest paths, and a lower one may exist. Moves between sites and conformers are taken to be faster than the step. One calculator jumped between all these structures, which is the likely cause of any warning on its trajectory's energy.", "known_errors": ["Against 15 barriers of small molecules on Ru, Rh, Ir and NiAl, derived from measurements (three are those of functionals that match molecular beams, one of them RPBE), the mean absolute error was 0.41 eV (46% of the mean size) in rev-vdW-DF2, 0.50 (55%) in r²SCAN+rVV10, 0.35 (39%) in optB88-vdW and 0.16 (18%) in RPBE. On average rev-vdW-DF2 put the 7 from the gas 0.56 eV (77%) too low, the 5 splittings on the surface 0.29 eV (31%) too low and the 3 recombinations 0.28 eV (22%) too high. In rev-vdW-DF2, 29 differences between them of over 0.2 eV (0.87 on average) were 58% off, and 86% had the right sign. So rev-vdW-DF2 missed our pass mark (0.2 eV and 25%, with differences under 50% off and 85% right in sign). RPBE met it. Trends between faces are barely tested. No measured case had a halogen, a precursor or a large ligand, or was on Mo or a silicide.", "In all 26 whole reactions that were checked against tabulated enthalpies (of metal halides, carbonyls and RuO₄), all four methods put the way from the gaseous precursor to the film too far uphill, by a mean 1.6 to 1.9 eV a molecule (47% to 57% of the mean size). Their spread doesn't show this error, and how it's shared among the steps is unknown.", "A random 162 steps were searched again on PET-MAD alone, about three times as hard and from another seed. In rev-vdW-DF2 its top was over 0.1 eV lower (about 14% of a typical barrier) in 24, and that much higher in 11. Only 10 of the lower ones were converged saddles that lead to the products, and those were at most 0.5 eV lower.", "As a test of the program alone, VASP made r²SCAN+rVV10 single points on the same structures for 1099 steps of smaller fragments without spin. Its barriers differed from our DFT code's by a mean 0.004 eV (0.6% of their mean size), and by at most 0.03."], "outcome": "The top is a saddle that was converged on DFT's forces, with a negative curvature along its mode. DFT relaxations from its two sides gave the structures before and after it. Those could stop at 0.05 eV/Å, so either may be a shelf and no true minimum.", "top_above_the_reactants_eV": {"rev-vdW-DF2": 0.98, "r²SCAN+rVV10": 0.96, "optB88-vdW": 1.03, "RPBE": 1.13, "range": "0.17 eV, 17% of their mean size (0.07 eV without RPBE)"}, "reaction_energy_eV": {"rev-vdW-DF2": -0.02, "r²SCAN+rVV10": -0.02, "optB88-vdW": -0.02, "RPBE": -0.2, "range": "0.18 eV, of values near zero (0.00 eV without RPBE)", "signs": "too near zero to tell"}, "rates": {"about": "By transition-state theory, at kT/h over the highest in free energy of the top and the two sides, with no tunnelling, diffusion or count of equivalent paths. Where two fragments meet, a constant is per site, and is to be multiplied by both coverages. The adsorbate's atoms vibrate harmonically on a rigid slab, with imaginary modes and those under 50 cm⁻¹ raised to that, which understates the entropy of what is loosely bound.", "°C": [200, 300, 400], "forward": {"rev-vdW-DF2_zero_point_change_to_the_top_eV": -0.04, "rev-vdW-DF2_prefactor_over_the_top_at_300_°C_per_s": "3.2e+12", "log10_rate_constant_per_s": {"rev-vdW-DF2": [2.5, 4.3, 5.5], "r²SCAN+rVV10": [2.7, 4.4, 5.7], "optB88-vdW": [2.0, 3.8, 5.2], "RPBE": [0.9, 3.0, 4.4], "range": [1.8, 1.4, 1.3], "range_without_RPBE": [0.7, 0.6, 0.5]}}, "backward": {"rev-vdW-DF2_zero_point_change_to_the_top_eV": -0.05, "rev-vdW-DF2_prefactor_over_the_top_at_300_°C_per_s": "1.4e+12", "log10_rate_constant_per_s": {"rev-vdW-DF2": [1.9, 3.8, 5.0], "r²SCAN+rVV10": [2.1, 3.9, 5.2], "optB88-vdW": [1.4, 3.3, 4.7], "RPBE": [-1.5, 0.9, 2.6], "range": [3.6, 3.0, 2.6], "range_without_RPBE": [0.7, 0.6, 0.5]}}}, "in_rev-vdW-DF2": {"apart": {"IrCl(CO)*": "Ir to 2 Al and 2 Ir; Cl to 1 Ir", "IrCl*": "Ir to 2 Al and 2 Ir", "CO*": "C to 1 Ir"}, "along_the_path": {"before": {"eV_against_the_top_on_the_structures_mesh": -0.23, "parting_Ir1–C2_Å": 2.07, "bonded": "Ir to 2 Al and 2 Ir; C to 1 Al and 2 Ir; Cl to 1 Ir"}, "top": {"eV_against_the_top_on_the_structures_mesh": 0.0, "parting_Ir1–C2_Å": 2.47, "bonded": "Ir to 2 Al and 2 Ir; C to 1 Ir; Cl to 1 Ir"}, "after": {"eV_against_the_top_on_the_structures_mesh": -0.46, "parting_Ir1–C2_Å": 3.75, "bonded": "Ir to 2 Al and 2 Ir; C to 1 Ir; Cl to 1 Ir"}}, "at_the_top": {"bonds_to_the_slab_Å": {"Ir1–Al(s)": [2.31, 2.41], "Ir1–Ir(s)": [2.71, 2.75], "C2–Ir(s)": [1.93], "Cl4–Ir(s)": [2.5]}, "own_bonds_Å": {"Ir1–C2": 2.47, "C2–O3": 1.19, "Ir1–Cl4": 2.42}, "bader_charge_e": -1.51, "bader_charges_e": {"Ir1": -0.78, "C2": 0.77, "O3": -1.09, "Cl4": -0.41}, "work_function_eV": {"clean": 5.22, "with_it": 5.41}, "d_band_centre_of_the_bonded_atoms_when_clean_eV": -1.69, "largest_move_of_a_slab_atom_Å": 0.32, "wavenumbers_cm-1": "237i 74 81 87 122 140 145 174 243 393 402 1764", "structure_Å": "Ir1 0.00 0.00 1.52; C2 -2.39 -0.60 1.63; O3 -2.17 -0.44 2.79; Cl4 1.93 -1.20 2.37; Al(s) 1.11 1.53 0.03; Al(s) -0.70 -1.30 -0.25; Ir(s) 1.92 -1.07 -0.13; Ir(s) -1.55 1.41 -0.20; Ir(s) -3.27 -0.97 -0.04"}}, "run_times": ["a search for a fragment's poses with the learned potential PET-MAD (68 atoms): 283 s on 16 vCPUs (Intel Xeon).", "a search for a step's saddles with the learned potential PET-MAD (68 atoms): 513 s on 16 vCPUs (AMD EPYC).", "rev-vdW-DF2 search for a saddle and its ends in our DFT code, with the learned potential PET-MAD choosing the steps (68 atoms): 610 s on 16 vCPUs (AMD EPYC).", "rev-vdW-DF2 relaxation of a slab in our DFT code (64 atoms): 18 s on 16 vCPUs (AMD EPYC).", "rev-vdW-DF2 single point on a slab in our DFT code, with a search for lower electronic states, 3 runs (64 to 68 atoms): 18 to 283 s each on 16 vCPUs (AMD EPYC, Intel Xeon).", "r²SCAN+rVV10 single point on a slab in our DFT code, with a search for lower electronic states, 2 runs (64 to 68 atoms): 67 to 172 s each on 16 vCPUs (AMD EPYC).", "optB88-vdW single point on a slab in our DFT code, with a search for lower electronic states, 2 runs (64 to 68 atoms): 24 to 52 s each on 16 vCPUs (AMD EPYC).", "RPBE single point on a slab in our DFT code, with a search for lower electronic states, 2 runs (64 to 68 atoms): 18 to 42 s each on 16 vCPUs (AMD EPYC, Intel Xeon).", "searches for saddles and their ends with a learned potential, and not DFT (68 atoms): 8 s on one shared H100.", "rev-vdW-DF2 force constants of an adsorbate by finite differences in our DFT code (68 atoms): 718 s on 16 vCPUs (Intel Xeon)."]}